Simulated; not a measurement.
{"series": "Wet etching of Ge(OH)₃–OGe(OH)₃, with 3 further water molecules", "what_changes": "the etchant", "about": "These values are gathered from the members' own records, and the series may have further members that aren't given here. A pair of members is compared in the methods that have both. The methods disagree on it if two put it in opposite orders, each by more than any stated margin, and it's otherwise too close to tell if one is within that margin. Signs are counted likewise. A percentage is null where the mean size is within the margin. Agreement between methods doesn't show that they're right.", "quantities": [{"quantity": "the free-energy barrier at 25 °C, in kJ/mol, as the largest rise from the separate reactants, their complex or an intermediate", "methods_and_checks": ["Each cluster is a free molecule, whose name gives the bond that breaks after a dash, or as atoms 1 and 2 of its SMILES, and one step's rate isn't a film's etch rate. The functionals' values are def2-TZVPD single points by PySCF 2.15.1, in SMD water unless another continuum is named, on B3LYP-D4's structures, which a learned potential proposed, and with B3LYP-D4's vibrations. Any CCSD(T) is Psi4 1.11's DLPNO, with MP2's correction to the basis limit and ωB97M-V's solvation. The separate reactants are the cluster alone, and the etchant with its waters, each at 1 mol/L but for water, which is pure. Every method's barrier is along the path whose top is the lowest found by ωB97M-V, though it may start from a minimum beside that path, and every method's highest free energy is on that same path, which needn't be the lowest by the other methods. These calculations missed their check against measurements. ωB97M-V's barriers are 13 kJ/mol (17%) off on average for molecules in water, and order 49 of 53 clearly different pairs rightly, but its differences are about as far off as the measured ones are large. Against films' etch rates it's 27 kJ/mol (30%) off for Si, Ge and their compounds, and 44 (54%) too low for metals' oxides. It orders only 24 of 35 clear pairs of films rightly, and wrongly makes nitride faster than silica in dilute HF, and Ge slower than Si in H₂O₂.", {"for": ["OH⁻", "H₃O⁺ (hydrolysis)", "water, helped by NH₃"], "about": "Water's own path also runs in such a bath, so a barrier above water's doesn't mean that this etchant slows the step."}, {"for": ["H₃O⁺ (hydrolysis)"], "about": "H₃O⁺ has to stay beside the bond, and one of its own few waters attacks, so its barrier is probably higher than in a bath. "}, {"for": ["two HF", "HF with H₃O⁺", "HF₂⁻ with NH₄⁺", "H₂SO₄", "HCl", "HBr"], "about": "The etchant's parts start together, and the cost of bringing them together from a dilute bath is left out."}], "members": [{"member": "water", "note": "Associative.", "ωB97M-V": 49.2, "PBE0-D3(BJ)": 49.1, "r²SCAN-D4": 38.4, "LC-ωPBE-D3(BJ)": 52.1, "ωB97M-V in C-PCM": 51.4}, {"member": "OH⁻", "note": "Associative.", "ωB97M-V": 39.3, "PBE0-D3(BJ)": 36.3, "r²SCAN-D4": 35.5, "LC-ωPBE-D3(BJ)": 42.0, "ωB97M-V in C-PCM": 40.8}, {"member": "H₃O⁺ (hydrolysis)", "note": "Associative.", "PBE0-D3(BJ)": 52.9, "r²SCAN-D4": 45.9, "LC-ωPBE-D3(BJ)": 58.8, "ωB97M-V in C-PCM": 66.8}, {"member": "HF", "note": "Associative.", "ωB97M-V": 32.7, "PBE0-D3(BJ)": 30.7, "r²SCAN-D4": 22.2, "LC-ωPBE-D3(BJ)": 35.5, "ωB97M-V in C-PCM": 34.0}, {"member": "F⁻", "note": "Associative.", "ωB97M-V": 59.9, "PBE0-D3(BJ)": 53.5, "r²SCAN-D4": 53.1, "LC-ωPBE-D3(BJ)": 62.1, "ωB97M-V in C-PCM": 62.3}, {"member": "HF₂⁻", "note": "Associative.", "ωB97M-V": 28.6, "PBE0-D3(BJ)": 23.7, "r²SCAN-D4": 20.0, "LC-ωPBE-D3(BJ)": 37.1, "ωB97M-V in C-PCM": 24.4}, {"member": "two HF", "note": "Associative. Its zero leaves out the coming together of HF and HF from a dilute bath, whose free energy is +4 kJ/mol by ωB97M-V at 1 mol/L, from three waters round each.", "ωB97M-V": 35.3, "PBE0-D3(BJ)": 35.2, "r²SCAN-D4": 20.5, "LC-ωPBE-D3(BJ)": 39.8, "ωB97M-V in C-PCM": 49.8}, {"member": "HF with H₃O⁺", "note": "Associative. Its zero leaves out the coming together of HF and H₃O⁺ from a dilute bath, whose free energy is +21 kJ/mol by ωB97M-V at 1 mol/L, from three waters round each.", "ωB97M-V": 32.9, "PBE0-D3(BJ)": 32.6, "r²SCAN-D4": 26.7, "LC-ωPBE-D3(BJ)": 39.8, "ωB97M-V in C-PCM": 52.1}, {"member": "HF₂⁻ with NH₄⁺", "note": "Associative. Its zero leaves out the coming together of HF₂⁻ and NH₄⁺ from a dilute bath, whose free energy is +11 kJ/mol by ωB97M-V at 1 mol/L, from three waters round each.", "ωB97M-V": 20.7, "PBE0-D3(BJ)": 25.4, "r²SCAN-D4": 22.6, "LC-ωPBE-D3(BJ)": 27.1, "ωB97M-V in C-PCM": 21.0}, {"member": "H₃PO₄", "note": "Associative.", "ωB97M-V": 39.0, "PBE0-D3(BJ)": 33.7, "r²SCAN-D4": 24.5, "LC-ωPBE-D3(BJ)": 38.4, "ωB97M-V in C-PCM": 40.3}, {"member": "H₂PO₄⁻", "note": "Associative.", "ωB97M-V": 36.3, "PBE0-D3(BJ)": 43.2, "r²SCAN-D4": 34.4, "LC-ωPBE-D3(BJ)": 37.9, "ωB97M-V in C-PCM": 45.3}, {"member": "H₂SO₄", "note": "Associative. Its zero leaves out the coming together of HSO₄⁻ and H₃O⁺ from a dilute bath, whose free energy is +21 kJ/mol by ωB97M-V at 1 mol/L, from three waters round each.", "ωB97M-V": 34.0, "PBE0-D3(BJ)": 34.4, "r²SCAN-D4": 26.7, "LC-ωPBE-D3(BJ)": 39.5, "ωB97M-V in C-PCM": 34.3}, {"member": "HCl", "note": "Associative. Its zero leaves out the coming together of Cl⁻ and H₃O⁺ from a dilute bath, whose free energy is +22 kJ/mol by ωB97M-V at 1 mol/L, from three waters round each.", "ωB97M-V": 20.6, "PBE0-D3(BJ)": 26.8, "r²SCAN-D4": 24.4, "LC-ωPBE-D3(BJ)": 28.5, "ωB97M-V in C-PCM": 20.2}, {"member": "HBr", "note": "Associative. Its zero leaves out the coming together of Br⁻ and H₃O⁺ from a dilute bath, whose free energy is +25 kJ/mol by ωB97M-V at 1 mol/L, from three waters round each.", "ωB97M-V": 35.6, "PBE0-D3(BJ)": 45.1, "r²SCAN-D4": 40.0, "LC-ωPBE-D3(BJ)": 43.9, "ωB97M-V in C-PCM": 35.4}, {"member": "Cl⁻", "note": "Associative.", "ωB97M-V": 81.5, "PBE0-D3(BJ)": 74.3, "r²SCAN-D4": 68.7, "LC-ωPBE-D3(BJ)": 85.6, "ωB97M-V in C-PCM": 74.7}, {"member": "NH₃", "note": "Associative.", "ωB97M-V": 56.3, "PBE0-D3(BJ)": 56.6, "r²SCAN-D4": 43.7, "LC-ωPBE-D3(BJ)": 60.5, "ωB97M-V in C-PCM": 57.4}, {"member": "water, helped by NH₃", "note": "Associative.", "ωB97M-V": 32.5, "PBE0-D3(BJ)": 31.1, "r²SCAN-D4": 28.0, "LC-ωPBE-D3(BJ)": 36.0, "ωB97M-V in C-PCM": 35.1}, {"member": "NH₂OH, by its O", "note": "Associative.", "ωB97M-V": 52.6, "PBE0-D3(BJ)": 53.3, "r²SCAN-D4": 47.3, "LC-ωPBE-D3(BJ)": 57.7}, {"member": "HO₂⁻, keeping its O–O bond", "note": "Associative.", "ωB97M-V": 46.1, "PBE0-D3(BJ)": 37.0, "r²SCAN-D4": 38.0, "LC-ωPBE-D3(BJ)": 43.4, "ωB97M-V in C-PCM": 48.3}, {"member": "H₂O₂, keeping its O–O bond", "note": "Associative.", "ωB97M-V": 47.1, "PBE0-D3(BJ)": 47.7, "r²SCAN-D4": 34.8, "LC-ωPBE-D3(BJ)": 53.9, "ωB97M-V in C-PCM": 47.7}, {"member": "acetic acid", "note": "Associative.", "ωB97M-V": 48.4, "PBE0-D3(BJ)": 42.9, "r²SCAN-D4": 35.0, "LC-ωPBE-D3(BJ)": 50.4, "ωB97M-V in C-PCM": 59.1}, {"member": "oxalic acid", "note": "Associative. Its record lists a doubt.", "ωB97M-V": 54.0, "PBE0-D3(BJ)": 49.3, "r²SCAN-D4": 43.1, "LC-ωPBE-D3(BJ)": 59.7, "ωB97M-V in C-PCM": 69.6}]}, {"quantity": "the path's highest free energy above the separate reactants at 25 °C, in kJ/mol", "methods_and_checks": ["Each cluster is a free molecule, whose name gives the bond that breaks after a dash, or as atoms 1 and 2 of its SMILES, and one step's rate isn't a film's etch rate. The functionals' values are def2-TZVPD single points by PySCF 2.15.1, in SMD water unless another continuum is named, on B3LYP-D4's structures, which a learned potential proposed, and with B3LYP-D4's vibrations. Any CCSD(T) is Psi4 1.11's DLPNO, with MP2's correction to the basis limit and ωB97M-V's solvation. The separate reactants are the cluster alone, and the etchant with its waters, each at 1 mol/L but for water, which is pure. Every method's barrier is along the path whose top is the lowest found by ωB97M-V, though it may start from a minimum beside that path, and every method's highest free energy is on that same path, which needn't be the lowest by the other methods. These calculations missed their check against measurements. ωB97M-V's barriers are 13 kJ/mol (17%) off on average for molecules in water, and order 49 of 53 clearly different pairs rightly, but its differences are about as far off as the measured ones are large. Against films' etch rates it's 27 kJ/mol (30%) off for Si, Ge and their compounds, and 44 (54%) too low for metals' oxides. It orders only 24 of 35 clear pairs of films rightly, and wrongly makes nitride faster than silica in dilute HF, and Ge slower than Si in H₂O₂.", {"for": ["OH⁻", "H₃O⁺ (hydrolysis)", "water, helped by NH₃"], "about": "Water's own path also runs in such a bath, so a barrier above water's doesn't mean that this etchant slows the step."}, {"for": ["H₃O⁺ (hydrolysis)"], "about": "H₃O⁺ has to stay beside the bond, and one of its own few waters attacks, so its barrier is probably higher than in a bath. "}, {"for": ["two HF", "HF with H₃O⁺", "HF₂⁻ with NH₄⁺", "H₂SO₄", "HCl", "HBr"], "about": "The etchant's parts start together, and the cost of bringing them together from a dilute bath is left out."}], "members": [{"member": "water", "ωB97M-V": 49.2, "PBE0-D3(BJ)": 44.8, "r²SCAN-D4": 31.0, "LC-ωPBE-D3(BJ)": 52.1, "ωB97M-V in C-PCM": 51.4}, {"member": "OH⁻", "ωB97M-V": 1.3, "PBE0-D3(BJ)": 4.5, "r²SCAN-D4": -7.5, "LC-ωPBE-D3(BJ)": 13.2, "ωB97M-V in C-PCM": -11.9}, {"member": "H₃O⁺ (hydrolysis)", "PBE0-D3(BJ)": 52.9, "r²SCAN-D4": 45.9, "LC-ωPBE-D3(BJ)": 58.8, "ωB97M-V in C-PCM": 66.8}, {"member": "HF", "ωB97M-V": 32.7, "PBE0-D3(BJ)": 30.7, "r²SCAN-D4": 22.2, "LC-ωPBE-D3(BJ)": 35.5, "ωB97M-V in C-PCM": 34.0}, {"member": "F⁻", "ωB97M-V": 50.2, "PBE0-D3(BJ)": 47.2, "r²SCAN-D4": 34.4, "LC-ωPBE-D3(BJ)": 62.1, "ωB97M-V in C-PCM": 33.3}, {"member": "HF₂⁻", "ωB97M-V": 28.6, "PBE0-D3(BJ)": 23.7, "r²SCAN-D4": 10.8, "LC-ωPBE-D3(BJ)": 37.1, "ωB97M-V in C-PCM": 16.2}, {"member": "two HF", "ωB97M-V": 35.3, "PBE0-D3(BJ)": 35.2, "r²SCAN-D4": 20.5, "LC-ωPBE-D3(BJ)": 39.8, "ωB97M-V in C-PCM": 49.8}, {"member": "HF with H₃O⁺", "ωB97M-V": 32.9, "PBE0-D3(BJ)": 32.6, "r²SCAN-D4": 25.8, "LC-ωPBE-D3(BJ)": 39.8, "ωB97M-V in C-PCM": 52.1}, {"member": "HF₂⁻ with NH₄⁺", "ωB97M-V": 20.7, "PBE0-D3(BJ)": 22.0, "r²SCAN-D4": 14.9, "LC-ωPBE-D3(BJ)": 27.1, "ωB97M-V in C-PCM": 16.9}, {"member": "H₃PO₄", "ωB97M-V": 39.0, "PBE0-D3(BJ)": 30.2, "r²SCAN-D4": 17.6, "LC-ωPBE-D3(BJ)": 38.4, "ωB97M-V in C-PCM": 40.3}, {"member": "H₂PO₄⁻", "ωB97M-V": 23.4, "PBE0-D3(BJ)": 20.4, "r²SCAN-D4": 7.8, "LC-ωPBE-D3(BJ)": 24.7, "ωB97M-V in C-PCM": 13.8}, {"member": "H₂SO₄", "ωB97M-V": 34.0, "PBE0-D3(BJ)": 34.4, "r²SCAN-D4": 26.7, "LC-ωPBE-D3(BJ)": 39.5, "ωB97M-V in C-PCM": 34.3}, {"member": "HCl", "ωB97M-V": 20.6, "PBE0-D3(BJ)": 26.3, "r²SCAN-D4": 24.2, "LC-ωPBE-D3(BJ)": 28.5, "ωB97M-V in C-PCM": 20.2}, {"member": "HBr", "ωB97M-V": 35.6, "PBE0-D3(BJ)": 38.9, "r²SCAN-D4": 35.5, "LC-ωPBE-D3(BJ)": 43.9, "ωB97M-V in C-PCM": 35.4}, {"member": "Cl⁻", "ωB97M-V": 81.5, "PBE0-D3(BJ)": 74.3, "r²SCAN-D4": 65.8, "LC-ωPBE-D3(BJ)": 85.6, "ωB97M-V in C-PCM": 74.7}, {"member": "NH₃", "ωB97M-V": 56.3, "PBE0-D3(BJ)": 56.6, "r²SCAN-D4": 36.1, "LC-ωPBE-D3(BJ)": 60.5, "ωB97M-V in C-PCM": 53.1}, {"member": "water, helped by NH₃", "ωB97M-V": 32.5, "PBE0-D3(BJ)": 29.5, "r²SCAN-D4": 18.2, "LC-ωPBE-D3(BJ)": 36.0, "ωB97M-V in C-PCM": 31.4}, {"member": "NH₂OH, by its O", "ωB97M-V": 52.6, "PBE0-D3(BJ)": 53.3, "r²SCAN-D4": 42.6, "LC-ωPBE-D3(BJ)": 57.7}, {"member": "HO₂⁻, keeping its O–O bond", "ωB97M-V": 26.6, "PBE0-D3(BJ)": 23.4, "r²SCAN-D4": 10.9, "LC-ωPBE-D3(BJ)": 35.1, "ωB97M-V in C-PCM": 10.2}, {"member": "H₂O₂, keeping its O–O bond", "ωB97M-V": 47.1, "PBE0-D3(BJ)": 47.7, "r²SCAN-D4": 34.8, "LC-ωPBE-D3(BJ)": 53.9, "ωB97M-V in C-PCM": 47.7}, {"member": "acetic acid", "ωB97M-V": 48.4, "PBE0-D3(BJ)": 42.9, "r²SCAN-D4": 35.0, "LC-ωPBE-D3(BJ)": 50.4, "ωB97M-V in C-PCM": 59.1}, {"member": "oxalic acid", "ωB97M-V": 54.0, "PBE0-D3(BJ)": 49.3, "r²SCAN-D4": 43.1, "LC-ωPBE-D3(BJ)": 59.7, "ωB97M-V in C-PCM": 69.6}]}, {"quantity": "the free energy of the whole reaction with the neutral reagent, between separate molecules with no explicit water at 25 °C, in kJ/mol", "methods_and_checks": ["Each cluster is a free molecule, whose name gives the bond that breaks after a dash, or as atoms 1 and 2 of its SMILES, and one step's rate isn't a film's etch rate. The functionals' values are def2-TZVPD single points by PySCF 2.15.1, in SMD water unless another continuum is named, on B3LYP-D4's structures, which a learned potential proposed, and with B3LYP-D4's vibrations. Any CCSD(T) is Psi4 1.11's DLPNO, with MP2's correction to the basis limit and ωB97M-V's solvation. The separate reactants are the cluster alone, and the etchant with its waters, each at 1 mol/L but for water, which is pure.", "Against eight measured equilibria, ωB97M-V's net reactions are 28 kJ/mol (109%) too favourable for the four in which HF replaces a borate's OH, and 6 (47%) off on average for the rest.", {"for": ["HF"], "about": "Against the NBS tables (Wagman et al., J. Phys. Chem. Ref. Data 11, Suppl. 2, 1982), ωB97M-V in SMD hydrates a lone HF 14 kJ/mol (43%) too weakly, and a water 4 kJ/mol (16%) too strongly, which by itself makes the side with HF too high."}], "members": [{"member": "water", "ωB97M-V": -7.4, "PBE0-D3(BJ)": -7.2, "r²SCAN-D4": -7.9, "LC-ωPBE-D3(BJ)": -6.9, "CCSD(T)": -6.5, "ωB97M-V in C-PCM": -3.5}, {"member": "HF", "ωB97M-V": -29.3, "PBE0-D3(BJ)": -27.7, "r²SCAN-D4": -31.4, "LC-ωPBE-D3(BJ)": -28.6, "CCSD(T)": -25.0, "ωB97M-V in C-PCM": -22.6}, {"member": "H₃PO₄", "ωB97M-V": -1.2, "PBE0-D3(BJ)": -1.5, "r²SCAN-D4": -0.5, "LC-ωPBE-D3(BJ)": -1.7, "CCSD(T)": -0.3, "ωB97M-V in C-PCM": 4.0}, {"member": "H₂SO₄", "ωB97M-V": -2.1, "PBE0-D3(BJ)": -1.5, "r²SCAN-D4": -1.1, "LC-ωPBE-D3(BJ)": -1.6, "CCSD(T)": -1.0, "ωB97M-V in C-PCM": 6.0}, {"member": "HCl", "ωB97M-V": -33.8, "PBE0-D3(BJ)": -38.5, "r²SCAN-D4": -35.3, "LC-ωPBE-D3(BJ)": -31.8, "CCSD(T)": -31.5, "ωB97M-V in C-PCM": -25.5}, {"member": "HBr", "ωB97M-V": -37.4, "PBE0-D3(BJ)": -44.1, "r²SCAN-D4": -39.9, "LC-ωPBE-D3(BJ)": -35.6, "CCSD(T)": -36.2, "ωB97M-V in C-PCM": -29.7}, {"member": "NH₃", "ωB97M-V": 14.9, "PBE0-D3(BJ)": 13.9, "r²SCAN-D4": 18.5, "LC-ωPBE-D3(BJ)": 13.2, "CCSD(T)": 14.8, "ωB97M-V in C-PCM": 22.8}, {"member": "NH₂OH, by its O", "ωB97M-V": 6.5, "PBE0-D3(BJ)": 8.3, "r²SCAN-D4": 5.0, "LC-ωPBE-D3(BJ)": 8.6, "CCSD(T)": 6.0, "ωB97M-V in C-PCM": 10.7}, {"member": "H₂O₂, keeping its O–O bond", "ωB97M-V": 13.9, "PBE0-D3(BJ)": 15.0, "r²SCAN-D4": 10.6, "LC-ωPBE-D3(BJ)": 16.6, "CCSD(T)": 13.1, "ωB97M-V in C-PCM": 16.8}, {"member": "acetic acid", "ωB97M-V": 4.3, "PBE0-D3(BJ)": 6.3, "r²SCAN-D4": 4.2, "LC-ωPBE-D3(BJ)": 6.2, "CCSD(T)": 6.4, "ωB97M-V in C-PCM": 6.2}, {"member": "oxalic acid", "ωB97M-V": 3.7, "PBE0-D3(BJ)": 5.3, "r²SCAN-D4": 2.7, "LC-ωPBE-D3(BJ)": 5.7, "CCSD(T)": 10.3, "ωB97M-V in C-PCM": 4.4}], "agreement": {"margin": 4.0, "all methods": {"on_each_member's_sign": {"agree": 7, "disagree": 0, "too_close_to_tell": 4}, "on_each_pair's_order": {"agree": 43, "disagree": 1, "too_close_to_tell": 11}}, "PBE0-D3(BJ) against ωB97M-V": {"on_each_member's_sign": {"agree": 8, "disagree": 0, "too_close_to_tell": 3}, "on_each_pair's_order": {"agree": 49, "disagree": 0, "too_close_to_tell": 6}, "mean_difference": -0.345, "mean_absolute_difference_as_percent_of_the_mean_size": 14.0, "mean_absolute_difference_in_changes_between_members_as_percent_of_their_mean_size": 13.9}, "r²SCAN-D4 against ωB97M-V": {"on_each_member's_sign": {"agree": 8, "disagree": 0, "too_close_to_tell": 3}, "on_each_pair's_order": {"agree": 46, "disagree": 0, "too_close_to_tell": 9}, "mean_difference": -0.655, "mean_absolute_difference_as_percent_of_the_mean_size": 11.5, "mean_absolute_difference_in_changes_between_members_as_percent_of_their_mean_size": 10.3}, "LC-ωPBE-D3(BJ) against ωB97M-V": {"on_each_member's_sign": {"agree": 8, "disagree": 0, "too_close_to_tell": 3}, "on_each_pair's_order": {"agree": 48, "disagree": 0, "too_close_to_tell": 7}, "mean_difference": 1.09, "mean_absolute_difference_as_percent_of_the_mean_size": 10.6, "mean_absolute_difference_in_changes_between_members_as_percent_of_their_mean_size": 7.0}, "CCSD(T) against ωB97M-V": {"on_each_member's_sign": {"agree": 8, "disagree": 0, "too_close_to_tell": 3}, "on_each_pair's_order": {"agree": 48, "disagree": 0, "too_close_to_tell": 7}, "mean_difference": 1.64, "mean_absolute_difference_as_percent_of_the_mean_size": 13.5, "mean_absolute_difference_in_changes_between_members_as_percent_of_their_mean_size": 11.2}, "ωB97M-V in C-PCM against ωB97M-V": {"on_each_member's_sign": {"agree": 7, "disagree": 0, "too_close_to_tell": 4}, "on_each_pair's_order": {"agree": 44, "disagree": 0, "too_close_to_tell": 11}, "mean_difference": 5.23, "mean_absolute_difference_as_percent_of_the_mean_size": 37.2, "mean_absolute_difference_in_changes_between_members_as_percent_of_their_mean_size": 14.9}}}]}